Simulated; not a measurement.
{"formula": "BeS", "space_group": "F-43m", "property": "an insulator's gap by self-consistent GW, with excitons in the screening", "method": {"name": "QSGW with the vertex, starting from the crystal as relaxed in r²SCAN", "program": "VASP 6.6.1; our DFT code", "as_run": ["QSGW with the vertex, by VASP on top of our DFT code's G₀W₀, on the structure that r²SCAN relaxed in our DFT code, without spin–orbit coupling or phonons. Starting from HSE06, the levels and orbitals are iterated in both G and the screening, first plainly and then with the attraction between electrons and holes in the screening."], "by_quantity": ["band gap, least direct gap: QSGW with the vertex"], "in_general": "Quasiparticle self-consistent GW, with a vertex that adds the attraction between electrons and holes to its screening, and so removes most of plain QSGW's excess. A like method missed measured gaps by 0.3 eV on average over 101 crystals (Großmann and colleagues, 2025). Spin–orbit coupling and phonons, which both narrow gaps, are left out. Our DFT code calculates the first step and VASP the further cycles. Our own scripts extrapolate the first step in plane waves and k-points, add the cycles' change, corrected for their coarse mesh, and interpolate onto denser bands.", "caveats": ["The vertex's step is from 64 k-points, with 4 filled bands and 39 empty ones. The numerical error is about ±0.12 eV, its largest part from the vertex's bands and cycles."]}, "notes": ["QSGW with the vertex, by VASP on top of our DFT code's G₀W₀, on the structure that r²SCAN relaxed in our DFT code, without spin–orbit coupling or phonons. Starting from HSE06, the levels and orbitals are iterated in both G and the screening, first plainly and then with the attraction between electrons and holes in the screening.", "The attraction between electrons and holes makes the electrons screen more strongly, and that is what narrows the gap."], "structure": {"cell": {"a": 4.869}, "sites": [["Be", "4a", 0, 0, 0], ["S", "4c", 0.25, 0.25, 0.25]], "relaxed_in": "r²SCAN", "starting_structure": "a measured one from the Crystallography Open Database"}, "values": {"band_gap_by_QSGW_with_the_vertex_in_eV": 4.97, "least_direct_gap_by_QSGW_with_the_vertex_in_eV": 7.59}, "notes_on_the_results": {"notes": ["Band gap by QSGW with the vertex: 4.97 eV, indirect, from Γ to X. The least direct gap is 7.59 eV, at a point near k = (0.1, 0.04, 0.01). Here k is in the reciprocal axes of the conventional cell.", "Between the two edge states HSE06 gives a gap of 4.09 eV, one step of GW from it gives 5.04, QSGW gives 5.40 and QSGW with the vertex gives 4.97."], "on_the_method": {"uncertainty_of_the_calculation": {"band gap": "0.12 eV"}}}, "run_times": {"this_calculation": ["Our DFT code, G₀W₀@HSE06 quasiparticle energies with their ground state, 2 runs (2 atoms, 70 bands, 100 eV screening cutoff): 20 s (6×6×6 k-mesh) and 28 s (4×4×4 k-mesh) on 4 vCPUs.", "Our DFT code, G₀W₀@r²SCAN quasiparticle energies with their ground state, 4 runs (2 atoms, 16 k-points): from 2 s (70 bands, 100 eV screening cutoff) to 52 s (968 bands, 600 eV screening cutoff) on 4 vCPUs, summing to 87 s.", "Our DFT code, r²SCAN single point with band energies (2 atoms, 7×7×7 k-mesh, bands at 13 k-points): 1 s on 4 vCPUs (AMD EPYC)."]}}